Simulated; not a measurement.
{"step": "SiClF3* → SiF3* + Cl*", "face": "Mo₅Si₃(110)", "about": "Part of a network of reactions for the thermal atomic layer deposition of Mo5Si3 on itself. The slab was cut from the crystal at rev-vdW-DF2's lattice (a = 9.661, c = 4.905 Å), and is 6.8 Å thick, with its lowest 39% of atoms held and Si outermost. In rev-vdW-DF2 it had the lowest surface energy of 18 endings of 3 low-index faces that aren't polar, each in its smallest cell, at chemical potentials midway between those of the film's equilibria with its two neighbouring solids. In rev-vdW-DF2's tests of this slab with Cl, CO and an adatom, a finer k-mesh than the energies' moved an energy of adsorption by up to 0.01 eV (0.7%), a wider cell (where the site was the same) by 0.010 eV (0.5%), and more held layers by 0.11 eV (5.8%), where the percentages are of those energies' mean size.", "method": "Plane-wave PAW DFT in our DFT code. rev-vdW-DF2 made the structures and vibrations, from starts that learned potentials proposed, and r²SCAN+rVV10, optB88-vdW and RPBE are single points on those structures. optB88-vdW is close kin to rev-vdW-DF2, so their agreement shows little, and RPBE has no dispersion, so it binds large fragments too weakly. A star marks what is adsorbed. Each fragment is alone in its cell on a clean face, where a film that grows is crowded and rough. Energies are electronic, with no zero-point energy unless they say so. The slab is Mo30Si24, with its lowest 21 atoms held, in a cell of 1.01 nm² by 25 Å, with a dipole correction. Its k-mesh is 2×2 shifted for structures and 3×3 for energies, which are extrapolated from a Gaussian smearing of 0.2 eV. Each energy had a search for lower electronic states. rev-vdW-DF2's also tested for a magnet, and the other methods have spin only where it found one. Wavenumbers are with the slab held still, so by the reduced mass the stretch of a bond to one of its atoms is too low, by up to about half where that atom is much the lighter. Reactants and products are each at their lowest found, and apart, from runs that aren't among those timed here. For a metal complex that any cycle doses, a whole silane, H2, O2, O3 and N2O, that is only among the forms in which it lands from the gas. Free molecules and solids were relaxed in rev-vdW-DF2 too, in cells and meshes of their own, and each method has one cutoff for them and the slab. Atoms count as bonded within 1.22 times the sum of their covalent radii plus 0.1 Å, and hollows of different stacking aren't told apart.", "search": "The learned potential PET-MAD began 18 scans and 40 guesses with the bonds half made, and refined the lowest, which it also tried at 24 other places. Another learned potential climbed from 32 copies of the lowest tops. DFT tried 3 of the lowest paths, and a lower one may exist. Moves between sites and conformers are taken to be faster than the step. One calculator jumped between all these structures, which is the likely cause of any warning on its trajectory's energy.", "known_errors": ["Against 15 barriers of small molecules on Ru, Rh, Ir and NiAl, derived from measurements (three are those of functionals that match molecular beams, one of them RPBE), the mean absolute error was 0.41 eV (46% of the mean size) in rev-vdW-DF2, 0.50 (55%) in r²SCAN+rVV10, 0.35 (39%) in optB88-vdW and 0.16 (18%) in RPBE. On average rev-vdW-DF2 put the 7 from the gas 0.56 eV (77%) too low, the 5 splittings on the surface 0.29 eV (31%) too low and the 3 recombinations 0.28 eV (22%) too high. In rev-vdW-DF2, 29 differences between them of over 0.2 eV (0.87 on average) were 58% off, and 86% had the right sign. So rev-vdW-DF2 missed our pass mark (0.2 eV and 25%, with differences under 50% off and 85% right in sign). RPBE met it. Trends between faces are barely tested. No measured case had a halogen, a precursor or a large ligand, or was on Mo or a silicide.", "A random 162 steps were searched again on PET-MAD alone, about three times as hard and from another seed. In rev-vdW-DF2 its top was over 0.1 eV lower (about 14% of a typical barrier) in 24, and that much higher in 11. Only 10 of the lower ones were converged saddles that lead to the products, and those were at most 0.5 eV lower.", "As a test of the program alone, VASP made r²SCAN+rVV10 single points on the same structures for 1099 steps of smaller fragments without spin. Its barriers differed from our DFT code's by a mean 0.004 eV (0.6% of their mean size), and by at most 0.03."], "outcome": "The top is a saddle that was converged on DFT's forces, with a negative curvature along its mode. DFT relaxations from its two sides gave the structures before and after it. Those could stop at 0.05 eV/Å, so either may be a shelf and no true minimum.", "top_above_the_reactants_eV": {"rev-vdW-DF2": 0.49, "r²SCAN+rVV10": 0.56, "optB88-vdW": 0.54, "RPBE": 0.81, "range": "0.32 eV, 53% of their mean size (0.07 eV without RPBE)"}, "top_above_the_free_molecule_eV": {"rev-vdW-DF2": 0.22, "r²SCAN+rVV10": 0.25, "optB88-vdW": 0.18, "RPBE": 0.94, "range": "0.76 eV, 191% of their mean size (0.07 eV without RPBE)", "signs": "agree"}, "reaction_energy_eV": {"rev-vdW-DF2": -1.39, "r²SCAN+rVV10": -1.4, "optB88-vdW": -1.35, "RPBE": -0.81, "range": "0.59 eV, 48% of their mean size (0.05 eV without RPBE)", "signs": "agree"}, "rates": {"about": "By transition-state theory, at kT/h over the highest in free energy of the top and the two sides, with no tunnelling, diffusion or count of equivalent paths. Where two fragments meet, a constant is per site, and is to be multiplied by both coverages. The adsorbate's atoms vibrate harmonically on a rigid slab, with imaginary modes and those under 50 cm⁻¹ raised to that, which understates the entropy of what is loosely bound.", "°C": [200, 300, 400], "forward": {"rev-vdW-DF2_zero_point_change_to_the_top_eV": -0.02, "rev-vdW-DF2_prefactor_over_the_top_at_300_°C_per_s": "6.0e+11", "log10_rate_constant_per_s": {"rev-vdW-DF2": [6.8, 7.7, 8.3], "r²SCAN+rVV10": [6.1, 7.1, 7.8], "optB88-vdW": [6.3, 7.2, 7.9], "RPBE": [3.4, 4.8, 5.9], "range": [3.4, 2.9, 2.4], "range_without_RPBE": [0.7, 0.6, 0.5]}}, "backward": {"rev-vdW-DF2_zero_point_change_to_the_top_eV": 0.0, "rev-vdW-DF2_prefactor_over_the_top_at_300_°C_per_s": "7.9e+12", "log10_rate_constant_per_s": {"rev-vdW-DF2": [-7.2, -3.7, -1.2], "r²SCAN+rVV10": [-8.0, -4.4, -1.8], "optB88-vdW": [-7.3, -3.8, -1.3], "RPBE": [-4.4, -1.4, 0.8], "range": [3.6, 3.0, 2.6], "range_without_RPBE": [0.8, 0.7, 0.6]}}, "from_the_gas": {"about": "Of an ideal gas that is trapped at every collision, and then either leaves or takes this step, on 15 sites a nm².", "collisions_per_site_and_s_at_10_Pa": [7400.0, 6700.0, 6200.0], "log10_chance_per_collision": {"rev-vdW-DF2": [-6.5, -6.0, -5.5], "r²SCAN+rVV10": [-6.9, -6.2, -5.8], "optB88-vdW": [-6.1, -5.6, -5.2], "RPBE": [-14.2, -12.3, -10.9], "range": [8.1, 6.7, 5.7], "range_without_RPBE": [0.8, 0.6, 0.6]}}}, "in_rev-vdW-DF2": {"apart": {"SiClF3*": "no bond to the slab", "Cl*": "Cl to 2 Mo", "SiF3*": "Si to 2 Mo; F to 1 Mo"}, "along_the_path": {"before": {"eV_against_the_top_on_the_structures_mesh": -0.44, "parting_Si2–Cl5_Å": 2.01, "bonded": "no bond to the slab"}, "top": {"eV_against_the_top_on_the_structures_mesh": 0.0, "parting_Si2–Cl5_Å": 2.19, "bonded": "Si to 1 Si; Cl to 1 Mo"}, "after": {"eV_against_the_top_on_the_structures_mesh": -1.47, "parting_Si2–Cl5_Å": 4.02, "bonded": "Si to 1 Si; Cl to 2 Mo"}}, "at_the_top": {"bonds_to_the_slab_Å": {"Si2–Si(s)": [2.88], "Cl5–Mo(s)": [2.6]}, "own_bonds_Å": {"F1–Si2": 1.6, "Si2–F3": 1.6, "Si2–F4": 1.6, "Si2–Cl5": 2.19}, "bader_charge_e": -0.27, "bader_charges_e": {"F1": -0.83, "Si2": 2.98, "F3": -0.86, "F4": -0.86, "Cl5": -0.7}, "work_function_eV": {"clean": 4.92, "with_it": 5.45}, "d_band_centre_of_the_bonded_atoms_when_clean_eV": -0.32, "largest_move_of_a_slab_atom_Å": 0.12, "wavenumbers_cm-1": "80i 29 47 66 82 111 169 211 248 285 345 428 769 861 920", "structure_Å": "F1 0.00 0.00 4.15; Si2 -0.71 -0.34 2.76; F3 -1.12 -1.87 3.01; F4 -1.91 0.71 2.75; Cl5 1.05 0.26 1.62; Si(s) -1.66 -0.93 0.11; Mo(s) 0.68 -0.22 -0.90"}}, "notes": ["SiClF3* is taken as it lands from the gas, with no full bond from its Si to the slab. A form with one may be much lower, and may be the one in which it lands on another face.", "In RPBE the reactant lies above the free molecule at this structure, so that method's rates here mean little."], "run_times": ["a search for a fragment's poses with the learned potential PET-MAD (59 atoms): 793 s on 16 vCPUs (Intel Xeon).", "a search for a step's saddles with the learned potential PET-MAD (59 atoms): 1,101 s on 16 vCPUs (AMD EPYC).", "rev-vdW-DF2 search for a saddle and its ends in our DFT code, with the learned potential PET-MAD choosing the steps (59 atoms): 560 s on 16 vCPUs (AMD EPYC).", "rev-vdW-DF2 relaxation of a slab in our DFT code (54 atoms): 20 s on 16 vCPUs (AMD EPYC).", "rev-vdW-DF2 single point on a slab in our DFT code, with a search for lower electronic states, 3 runs (54 to 59 atoms): 17 to 272 s each on 16 vCPUs (AMD EPYC, Intel Xeon).", "r²SCAN+rVV10 single point on a slab in our DFT code, with a search for lower electronic states, 2 runs (54 to 59 atoms): 51 to 161 s each on 16 vCPUs (AMD EPYC, Intel Xeon).", "optB88-vdW single point on a slab in our DFT code, with a search for lower electronic states, 2 runs (54 to 59 atoms): 41 to 44 s each on 16 vCPUs (AMD EPYC, Intel Xeon).", "RPBE single point on a slab in our DFT code, with a search for lower electronic states, 2 runs (54 to 59 atoms): 34 to 41 s each on 16 vCPUs (Intel Xeon).", "searches for saddles and their ends with a learned potential, and not DFT (59 atoms): 26 s on one shared H100.", "rev-vdW-DF2 force constants of an adsorbate by finite differences in our DFT code (59 atoms): 347 s on 16 vCPUs (AMD EPYC)."]}